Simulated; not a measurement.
{"formula": "ZrMnB4", "space_group": "Pbam", "property": "magnetic ground state among collinear orders", "method": {"name": "r²SCAN", "program": "dft", "known_error": "On metals of V to Ni other than oxides and halides in our tests, it told rightly whether a magnet has a net moment or is an antiferromagnet in 82 of 96, made strong magnets' net moments 14% too large on average, and gave moments to 13 of 22 that have no magnetic order. Its competing phases and elements may have used any of our builds. Put on one zero, their energies agreed within 0.13 meV per atom in nine of ten, but about one magnetic run in fifty ended in another state."}, "notes": ["The moments are spins alone, and a site's is that within a sphere whose radius is about 0.4 of its atom's shortest bond.", "Plain r²SCAN's moments in the antiferromagnetic metals that we tested were about right where the measured ones are large, but 1 to 2 μB too high where those are about 2 μB or less. Plain r²SCAN also gives moments, small or large, to many metals that have no magnetic order."], "caution": "Some of these results are doubtful; see the notes after them.", "structure": {"cell": {"a": 5.801, "b": 11.226, "c": 3.294}, "sites": [["Zr", "4g", 0.1286, 0.1495, 0], ["Mn", "4g", 0.1313, 0.4126, 0], ["B", "4h", 0.0239, 0.6934, 0.5], ["B", "4h", 0.1148, 0.5477, 0.5], ["B", "4h", 0.1346, 0.9675, 0.5], ["B", "4h", 0.2107, 0.8134, 0.5]], "relaxed_in": "r²SCAN", "starting_structure": "a calculated one from the Alexandria database"}, "values": {"magnetic_order": "antiferromagnetic", "kind_of_order_is_decided_in_this_method": true, "net_moment_μB_per_formula_unit": 0.0, "site_moments_μB": {"Mn": [1.83, -1.83]}, "list_of_orders": [{"order": "parallel spins", "energy_meV_per_magnetic_atom": 0}, {"order": "the ground state's order (spins opposed in none of the Mn–Mn pairs at 2.51 Å, all at 3.26 Å, 2/3 at 4.70 Å, all at 5.81 Å and none at 5.83 Å)", "energy_meV_per_magnetic_atom": 6.8}, {"order": "spins opposed in none of the Mn–Mn pairs at 2.51 Å, all at 3.26 Å, 2/3 at 4.70 Å, half at 5.81 Å and all at 5.83 Å", "energy_meV_per_magnetic_atom": 8.1}, {"order": "spins opposed in none of the Mn–Mn pairs at 2.51 Å, none at 3.26 Å, 2/3 at 4.70 Å, all at 5.81 Å and none at 5.83 Å", "energy_meV_per_magnetic_atom": 17.6}, {"order": "spins opposed in all of the Mn–Mn pairs at 2.51 Å, none at 3.26 Å, 1/3 at 4.70 Å, all at 5.81 Å and none at 5.83 Å", "energy_meV_per_magnetic_atom": 60}]}, "ground_state": {"method": "r²SCAN", "program": "dft", "energy_above_hull_meV_per_atom": 0}, "notes_on_the_results": {"notes": ["By their coarse meshes of k-points, the list's energies can be several meV off.", "Spins are parallel out to 2.48 Å, and opposed in all of the Mn–Mn pairs at 3.29 Å and in all at 4.13 Å.", "This is the lowest state found from 19 collinear starts. The list's distances and energies, per Mn, are from rougher runs with fewer k-points, on the structure relaxed from parallel spins. With the two compared states relaxed and with the full k-points, this state lies 7.6 meV per Mn below parallel spins. The list leaves out further states, from +22 up.", "This order ends lower than in the list, after a relaxation that strains the crystal by up to 1.0%."]}}